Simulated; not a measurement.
{"series": "Core levels after adsorption of the hydrides of C, N, O and F on Ir(111), with a quarter layer of O in fcc hollows (2×2)", "what_changes": "the element", "about": "These values are gathered from the members' own records, and the series may have further members that aren't given here. A pair of members is compared in the methods that have both. The methods disagree on it if two put it in opposite orders, each by more than any stated margin, and it's otherwise too close to tell if one is within that margin. Signs are counted likewise. A percentage is null where the mean size is within the margin. Agreement between methods doesn't show that they're right.", "quantities": [{"quantity": "shift of the named atom's line from the free molecule's, in eV", "methods_and_checks": ["Plane-wave PAW DFT in VASP 6.6.1, as the difference of total energies with and without a core hole, corrected on a surface for the hole's periodic images. Each functional takes the same structure, which r²SCAN+rVV10 in our DFT code relaxed, mostly from a learned potential's proposal. Each element's binding energies are tied to one measured line, so the functionals' agreement on their size shows little, and it's their changes between members that test them. The runs have a frozen core, and on our test molecules r²SCAN's 2p shifts of Al, Si, P and S were on average 6 to 7% larger than all-electron PySCF's, by up to 0.6 eV, and some metals' were off by as large a share or more. A small shift whose initial- and final-state parts nearly cancel can be off by a larger one. A member with unlike atoms of an element gives the sort that its note names. Unless the quantity names an element, that atom can be of another element from one member to the next, as the one that binds comes first. Outside metals each face has its own zero, its vacuum level, so a change of binding energy between faces includes that of their potentials, and spectra wouldn't show it as it stands. Members can differ in their site and coverage, and their own records have the known errors."], "members": [{"member": "NH3", "note": "1s of N in NH3, bonded to 3 H, and to Ir of the surface; counted from free NH3's N bonded to 3 H", "r²SCAN": 0.39, "RPBE": 0.21, "PBEsol": 0.4}, {"member": "H2O", "note": "1s of O in H2O, bonded to 2 H, and to Ir of the surface; counted from free H2O's O bonded to 2 H", "r²SCAN": -0.69, "RPBE": -0.95, "PBEsol": -0.75}], "agreement": {"margin": 0.1, "all methods": {"on_each_member's_sign": {"agree": 2, "disagree": 0}, "on_each_pair's_order": {"agree": 1, "disagree": 0}}, "RPBE against r²SCAN": {"on_each_member's_sign": {"agree": 2, "disagree": 0}, "on_each_pair's_order": {"agree": 1, "disagree": 0}, "mean_difference": -0.22, "mean_absolute_difference_as_percent_of_the_mean_size": 40.7, "mean_absolute_difference_in_changes_between_members_as_percent_of_their_mean_size": 7.4}, "PBEsol against r²SCAN": {"on_each_member's_sign": {"agree": 2, "disagree": 0}, "on_each_pair's_order": {"agree": 1, "disagree": 0}, "mean_difference": -0.025, "mean_absolute_difference_as_percent_of_the_mean_size": 6.5, "mean_absolute_difference_in_changes_between_members_as_percent_of_their_mean_size": 6.5}}}, {"quantity": "shift from the substrate's own line, of a surface atom that the species has changed, in eV", "methods_and_checks": ["Plane-wave PAW DFT in VASP 6.6.1, as the difference of total energies with and without a core hole, corrected on a surface for the hole's periodic images. Each functional takes the same structure, which r²SCAN+rVV10 in our DFT code relaxed, mostly from a learned potential's proposal. Each element's binding energies are tied to one measured line, so the functionals' agreement on their size shows little, and it's their changes between members that test them. The runs have a frozen core, and on our test molecules r²SCAN's 2p shifts of Al, Si, P and S were on average 6 to 7% larger than all-electron PySCF's, by up to 0.6 eV, and some metals' were off by as large a share or more. A small shift whose initial- and final-state parts nearly cancel can be off by a larger one. A member with unlike atoms of an element gives the sort that its note names. Unless the quantity names an element, that atom can be of another element from one member to the next, as the one that binds comes first. Outside metals each face has its own zero, its vacuum level, so a change of binding energy between faces includes that of their potentials, and spectra wouldn't show it as it stands. Members can differ in their site and coverage, and their own records have the known errors."], "members": [{"member": "NH3", "note": "4f7/2 of surface Ir bonded to 9 Ir, and to N of the species", "r²SCAN": -0.24, "RPBE": -0.24, "PBEsol": -0.23}, {"member": "H2O", "note": "4f7/2 of surface Ir bonded to 9 Ir, and to O of the species", "r²SCAN": -0.36, "RPBE": -0.37, "PBEsol": -0.34}], "agreement": {"margin": 0.1, "all methods": {"on_each_member's_sign": {"agree": 2, "disagree": 0}, "on_each_pair's_order": {"agree": 1, "disagree": 0}}, "RPBE against r²SCAN": {"on_each_member's_sign": {"agree": 2, "disagree": 0}, "on_each_pair's_order": {"agree": 1, "disagree": 0}, "mean_difference": -0.005, "mean_absolute_difference_as_percent_of_the_mean_size": 1.7, "mean_absolute_difference_in_changes_between_members_as_percent_of_their_mean_size": 8.3}, "PBEsol against r²SCAN": {"on_each_member's_sign": {"agree": 2, "disagree": 0}, "on_each_pair's_order": {"agree": 1, "disagree": 0}, "mean_difference": 0.015, "mean_absolute_difference_as_percent_of_the_mean_size": 5.0, "mean_absolute_difference_in_changes_between_members_as_percent_of_their_mean_size": 8.3}}}]}